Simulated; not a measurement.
{"material": "amorphous In₆₄Zn₂₁Ga₉Sn₆ oxide", "family": "amorphous oxide semiconductors", "design": {"base": "In", "second": "Ga", "second_percent": 9, "third": "Sn", "third_percent": 6, "fourth": "Zn", "fourth_percent": 21}, "nominal_atomic_percent": {"Ga": 3.71, "In": 26.39, "O": 58.76, "Sn": 2.47, "Zn": 8.66}, "method": "One cell of this glass, which learned potentials quenched from the melt and DFT then relaxed. One cell's values scatter about the glass's. Springs kept the hot anions from pairing. So fast a quench leaves more disorder than a real glass has, and the composition may really crystallise or unmix. VASP then calculated the cells in r²SCAN+rVV10 at one k-point, without spin. A cell counts as relaxed if no force is over 0.15 eV/Å. A learned potential proposes how the ions follow a strain or a field, and directions in which it slides are pinned. That can leave one cell's modulus a fifth too high. The moduli are Voigt's averages, an upper bound. Neighbours are counted within 1.32 times the cation's usual distance to its three nearest anions, and their means are over the cations. The mean bond length averages each kind of bond's median. The formation energy is from the elements' crystals and molecules, whose runs had their own cutoff and k-meshes, with no correction. The electrons' responses are plain r²SCAN's. The spectrum is of independent electrons on a finer mesh, with the empty bands raised by HSE06's shift. Tauc's line is fitted where α is 30,000 to 200,000 per cm, and no gap is given where it ends well below the cells' lowest transitions. The index is at 633 nm, from ε∞ in a finite field, with that spectrum's dispersion.", "check_against_measurements": {"summary": "Against measurements on dense films and bulk glasses of oxides and oxynitrides, this method's mean error, and its root-mean-square error in a change, were: density 1% low and 5% (45 cases); Young's modulus 18% low and 21% (29 cases); index 1% high and 3% (34 cases); dielectric constant κ 3% low and 37% (76 cases); Tauc gap 13% low and 23% (31 cases, and 1 with no value). Over amorphous materials of all sorts, they were 1% high and 2% for 50 bond lengths, and 1% high and 13% for 53 coordination numbers. No formation energy or thermal conductivity was compared.", "properties": {"density": {"bar": "met", "least_change_taken_as_resolved": "12%"}, "Young's modulus": {"bar": "missed, with an error in a change of 21% (23% among films), against a bar of 11% and 64% for predicting no change", "least_change_taken_as_resolved": "26%"}, "refractive index": {"bar": "missed, with an error in a change of 4.1% among films, against a bar of 3.5% and 19% for predicting no change", "least_change_taken_as_resolved": "7%"}, "dielectric constant κ": {"bar": "missed, with an error in a change of 37% (45% among films), against a bar of 15% and 90% for predicting no change", "least_change_taken_as_resolved": "57%"}, "mean bond length": {"bar": "missed, with an error in a change of 2.7% among films, against a bar of 2% and 22% for predicting no change", "least_change_taken_as_resolved": "4%"}, "mean coordination number": {"bar": "missed, with an error in a change of 13% (15% among films), against a bar of 10% and 69% for predicting no change", "least_change_taken_as_resolved": "17%"}}}, "atoms_in_the_cell": {"Ga": 3, "In": 27, "O": 60, "Sn": 3, "Zn": 9}, "density_g_per_cm3": 6.753, "youngs_modulus_gpa": 120.257, "mean_coordination": 5.524, "mean_bond_length_angstrom": 2.12, "formation_energy_ev_per_atom": -1.776, "bulk_modulus_gpa": 120.072, "shear_modulus_gpa": 45.105, "failures": [], "structure_from_the_learned_potential": {"cubic_cell_side_angstrom": 10.883, "positions_angstrom": {"Ga": [[0.479, 7.883, 3.771], [8.278, 9.436, 3.038], [1.79, 3.712, 9.531]], "In": [[0.264, 3.03, 1.332], [3.348, 0.344, 10.593], [8.559, 1.8, 3.96], [0.081, 3.401, 6.753], [2.283, 0.684, 4.116], [6.258, 6.828, 3.507], [5.104, 3.673, 8.589], [9.707, 9.01, 9.387], [3.378, 5.769, 2.184], [5.454, 0.633, 3.155], [1.172, 9.496, 6.802], [8.777, 4.791, 3.888], [6.484, 9.537, 5.987], [0.434, 10.335, 1.822], [5.948, 8.65, 0.852], [3.503, 3.924, 5.262], [6.151, 1.427, 6.562], [9.097, 7.313, 6.006], [5.722, 2.286, 0.476], [3.388, 8.452, 4.094], [5.304, 6.6, 6.437], [3.172, 1.169, 7.499], [9.433, 6.989, 1.423], [2.11, 6.632, 7.325], [10.265, 5.805, 9.368], [0.494, 0.889, 9.336], [7.186, 7.049, 9.133]], "O": [[5.344, 8.063, 4.945], [8.94, 4.43, 8.434], [10.122, 8.687, 2.518], [2.295, 10.614, 8.801], [1.749, 0.498, 6.075], [2.824, 8.295, 6.24], [6.728, 2.204, 2.483], [10.247, 10.612, 10.811], [0.43, 4.423, 10.563], [7.709, 8.92, 10.115], [4.224, 1.161, 1.414], [10.418, 10.292, 7.882], [9.623, 1.987, 5.788], [7.311, 1.143, 10.361], [6.332, 5.369, 7.871], [1.222, 1.299, 2.424], [4.021, 10.406, 4.048], [3.695, 5.421, 6.741], [1.572, 2.513, 8.064], [6.654, 3.802, 10.258], [7.296, 3.466, 4.98], [4.47, 2.703, 6.739], [0.86, 5.126, 8.007], [8.181, 8.894, 4.857], [7.066, 2.782, 7.804], [6.833, 0.548, 4.828], [3.808, 2.286, 3.941], [9.3, 2.55, 0.459], [7.221, 5.185, 2.558], [6.696, 10.154, 2.123], [4.793, 10.672, 7.062], [3.381, 7.595, 8.957], [1.445, 3.951, 5.264], [1.482, 9.511, 3.603], [0.109, 7.951, 5.603], [1.895, 4.169, 2.257], [9.804, 1.959, 8.512], [0.862, 8.057, 8.478], [5.805, 6.724, 10.706], [6.05, 8.157, 7.645], [9.931, 3.279, 3.141], [9.575, 5.027, 5.889], [10.273, 6.185, 3.236], [7.632, 7.812, 2.196], [4.544, 1.768, 9.438], [10.728, 7.582, 10.716], [4.695, 5.227, 4.028], [9.037, 7.308, 8.113], [7.316, 6.185, 5.457], [2.043, 6.792, 3.624], [2.075, 9.688, 0.553], [5.005, 9.817, 10.176], [8.529, 6.009, 10.711], [3.458, 4.489, 9.493], [4.637, 7.597, 2.334], [7.461, 10.775, 7.492], [4.679, 4.079, 1.472], [2.556, 6.608, 0.461], [1.712, 2.044, 10.688], [9.179, 0.214, 2.69]], "Sn": [[8.365, 2.827, 9.584], [1.842, 8.102, 10.277], [7.79, 4.414, 6.735]], "Zn": [[4.05, 6.155, 10.172], [6.856, 5.237, 0.662], [0.859, 4.898, 3.738], [5.835, 3.804, 3.187], [4.379, 9.152, 8.313], [9.188, 0.688, 7.086], [3.187, 2.736, 2.069], [8.648, 0.723, 0.861], [6.711, 10.488, 9.309]]}}, "structure_relaxed_by_dft": {"cubic_cell_side_angstrom": 10.863, "positions_angstrom": {"Ga": [[0.478, 7.863, 3.764], [8.275, 9.42, 3.035], [1.79, 3.703, 9.516]], "In": [[0.262, 3.032, 1.336], [3.343, 0.334, 10.582], [8.542, 1.799, 3.944], [0.077, 3.386, 6.753], [2.289, 0.685, 4.111], [6.244, 6.818, 3.499], [5.096, 3.674, 8.57], [9.675, 9.004, 9.372], [3.375, 5.754, 2.182], [5.452, 0.636, 3.149], [1.171, 9.476, 6.787], [8.753, 4.789, 3.884], [6.479, 9.518, 5.98], [0.428, 10.329, 1.822], [5.941, 8.642, 0.849], [3.494, 3.918, 5.25], [6.151, 1.438, 6.529], [9.088, 7.29, 5.999], [5.714, 2.289, 0.478], [3.388, 8.435, 4.084], [5.279, 6.597, 6.424], [3.185, 1.166, 7.495], [9.411, 6.979, 1.413], [2.104, 6.604, 7.311], [10.25, 5.801, 9.353], [0.49, 0.889, 9.321], [7.165, 7.038, 9.122]], "O": [[5.345, 8.059, 4.931], [8.916, 4.442, 8.426], [10.105, 8.67, 2.502], [2.299, 10.566, 8.782], [1.762, 0.495, 6.069], [2.84, 8.271, 6.23], [6.741, 2.197, 2.468], [10.226, 10.596, 10.789], [0.43, 4.425, 10.562], [7.686, 8.909, 10.114], [4.226, 1.151, 1.412], [10.403, 10.28, 7.871], [9.617, 1.976, 5.758], [7.29, 1.146, 10.337], [6.311, 5.364, 7.85], [1.24, 1.315, 2.419], [4.016, 10.384, 4.025], [3.688, 5.396, 6.738], [1.582, 2.492, 8.049], [6.631, 3.803, 10.231], [7.263, 3.448, 4.978], [4.473, 2.706, 6.721], [0.86, 5.096, 7.999], [8.176, 8.868, 4.85], [7.062, 2.773, 7.79], [6.839, 0.537, 4.807], [3.835, 2.287, 3.932], [9.294, 2.539, 0.449], [7.199, 5.168, 2.564], [6.701, 10.149, 2.113], [4.79, 10.659, 7.025], [3.369, 7.571, 8.937], [1.44, 3.94, 5.268], [1.478, 9.504, 3.603], [0.115, 7.937, 5.601], [1.893, 4.166, 2.258], [9.798, 1.981, 8.483], [0.848, 8.023, 8.448], [5.794, 6.718, 10.694], [6.034, 8.145, 7.638], [9.91, 3.284, 3.127], [9.563, 5.012, 5.88], [10.249, 6.177, 3.233], [7.612, 7.792, 2.188], [4.529, 1.762, 9.415], [10.706, 7.578, 10.697], [4.687, 5.235, 4.038], [9.01, 7.304, 8.099], [7.305, 6.172, 5.442], [2.046, 6.772, 3.621], [2.062, 9.673, 0.559], [4.98, 9.789, 10.156], [8.506, 5.993, 10.692], [3.457, 4.481, 9.486], [4.624, 7.591, 2.321], [7.447, 10.753, 7.479], [4.676, 4.074, 1.472], [2.55, 6.61, 0.472], [1.718, 2.033, 10.681], [9.19, 0.218, 2.687]], "Sn": [[8.349, 2.83, 9.567], [1.832, 8.09, 10.251], [7.773, 4.41, 6.728]], "Zn": [[4.046, 6.149, 10.16], [6.818, 5.222, 0.674], [0.846, 4.883, 3.74], [5.816, 3.78, 3.206], [4.343, 9.139, 8.272], [9.162, 0.692, 7.073], [3.153, 2.706, 2.054], [8.608, 0.713, 0.865], [6.678, 10.475, 9.286]]}}, "run_times": ["melt and quench on the learned potential PET-MAD-S 1.6 (with VASP's single points, to correct its pressure), 6 runs (97 to 102 atoms): 2,550 to 4,444 s each on 16 vCPUs (AMD EPYC, Intel Xeon).", "r²SCAN+rVV10 relaxation in VASP, 6 runs (97 to 102 atoms): 1,694 to 5,593 s each on 16 vCPUs (AMD EPYC, Intel Xeon).", "r²SCAN response to a field in VASP, 4 runs (97 to 102 atoms): 1,913 to 3,102 s each on 16 vCPUs (AMD EPYC, Intel Xeon).", "r²SCAN+rVV10 force constants in VASP, 4 runs (97 to 102 atoms): 1,378 to 4,574 s each on 16 vCPUs (Intel Xeon).", "r²SCAN+rVV10 elastic constants in VASP, 6 runs (97 to 102 atoms): 2,334 to 7,270 s each on 16 vCPUs (AMD EPYC, Intel Xeon).", "HSE06 levels in VASP, 4 runs (97 to 102 atoms): 246 to 465 s each on 16 vCPUs (AMD EPYC, Intel Xeon).", "r²SCAN optical spectrum in VASP, 4 runs (97 to 102 atoms): 1,153 to 2,925 s each on 16 vCPUs (AMD EPYC, Intel Xeon)."]}